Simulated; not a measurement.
{"formula": "Ta6VMo", "space_group": "I4/mmm", "property": "orbital make-up of the electronic states", "method": {"name": "r²SCAN, with Löwdin's projections of the states", "program": "our DFT code", "known_error": "In our tests on 61 crystals, our DFT code and VASP agreed within 0.05 eV on a centre and 1 point on a share nine times in ten, but another choice of orbitals often changes a share by 10 to 60% of itself, and typically moves a centre by 0.1 eV, or by 0.3 for an early metal's d and 0.7 for a metal's p."}, "notes": ["Our DFT code projects the states on free atoms' orbitals, made orthogonal by Löwdin's method, and our own script averages over energy, so counts and shares are approximate.", "A shell's centre is the mean energy of the middle 80% of its filled states, over all its element's atoms, and its marks are the means around their 10% and 90% points. Its count includes its share of the bonds, so a formally empty shell has one too.", "Energies are from the Fermi level, and states are counted down to −17 eV. A shell may have gaps between its marks, so its centre is a mean and needn't be a level. Weight in a distant band can pull a mark far out, and the centre too.", "Densities of states are of both spins, and are converged to about 5%, except beside narrow peaks and in dips. Those at the Fermi level are averaged over about 0.1 eV, so beside a steep edge they take in its tail.", "The rest of the states lies in shells that aren't named, such as most elements' outer s, or in no orbital, as between the atoms. Most metals' empty p shells aren't projected on, so their neighbours' counts and shares take in part of that weight.", "These states are calculated without spin–orbit coupling, which would split Ta 5d.", "The remaining notes are on the crystal's structure and ground state.", "r²SCAN can give a metal moments that are too large, or that the real one lacks, and can choose the wrong order."], "structure": {"cell": {"a": 4.583, "c": 13.151}, "sites": [["Ta", "4e", 0, 0, 0.2485], ["Ta", "8g", 0, 0.5, 0.1198], ["V", "2a", 0, 0, 0], ["Mo", "2b", 0, 0, 0.5]], "relaxed_in": "r²SCAN", "starting_structure": "a calculated one from the Alexandria database"}, "values": {"filled_shells": {"Ta 5d": {"electrons_per_atom": 4.0, "centre_eV": -1.87, "lower_mark_eV": -3.9, "upper_mark_eV": -0.4}, "V 3d": {"electrons_per_atom": 3.8, "centre_eV": -1.49, "lower_mark_eV": -3.3, "upper_mark_eV": -0.4}, "Mo 4d": {"electrons_per_atom": 5.4, "centre_eV": -1.99, "lower_mark_eV": -3.8, "upper_mark_eV": -0.6}}, "states_at_the_fermi_level_per_eV_per_atom": 0.93, "mean_states_per_eV_per_atom_in_ranges_from_the_fermi_level": {"−1.5 to 0 eV": 1.35, "−0.3 to 0 eV": 1.1, "0 to 0.3 eV": 0.91, "0 to 1.5 eV": 0.58}, "shares_at_the_fermi_level_percent": {"Ta 5d": 64, "V 3d": 12, "Mo 4d": 7, "the rest": 16}, "states_at_the_fermi_level_per_eV_per_atom_of_its_element": {"Ta 5d": 0.8, "V 3d": 0.93, "Mo 4d": 0.54}}, "ground_state": {"method": "r²SCAN", "program": "our DFT code", "energy_above_hull_meV_per_atom": 36, "magnetic_order": "antiferromagnetic"}, "notes_on_the_results": {"notes": ["Within 1.5 eV of the Fermi level the density of states, per eV and atom and averaged over about 0.1 eV, is highest (1.58) at −0.60 eV. It stays above half of that from −2.03 to +0.47 eV, which reaches beyond those 1.5 eV. Within 1.5 eV of the Fermi level it is lowest (0.36) at +1.15 eV."]}, "run_times": {"this_property": ["Our DFT code, r²SCAN single point with density of states (16 atoms, 256 k-points, 1,800-point k-mesh for the density of states, spin-polarised): 7.1 min on 16 vCPUs (AMD EPYC)."]}}